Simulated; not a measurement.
{"formula": "CuNi2S4", "space_group": "Cmmm", "property": "band gap", "method": {"name": "HSE06, without phonons or spin–orbit coupling", "program": "dft", "known_error": "In our tests HSE06 left no gap in two magnets that are measured to have one of about 1 eV or more."}, "notes": ["The calculation keeps the crystal's symmetry, so it could miss a gap that needs orbitals or charges to order, or atoms to pair.", "The remaining notes are on the crystal's structure and ground state.", "Without a U, r²SCAN can turn an insulating sulfide or selenide with moments into a metal, as r²SCAN did GaV₄S₈ in our tests, though most such metals had no gap in HSE06 either."], "caution": "Some of these results are doubtful; see the notes after them.", "structure": {"cell": {"a": 6.58, "b": 9.869, "c": 6.712}, "sites": [["Cu", "4i", 0, 0.3541, 0], ["Ni", "4f", 0.25, 0.25, 0.5], ["Ni", "4k", 0, 0, 0.2537], ["S", "4g", 0.2317, 0, 0], ["S", "4h", 0.2344, 0, 0.5], ["S", "8n", 0, 0.2299, 0.2773]], "relaxed_in": "r²SCAN", "starting_structure": "a calculated one, made by putting other elements into a structure from the Materials Project or the Crystallography Open Database and relaxing it with the learned potential PET-OMat"}, "values": {"band_gap_eV": 0.0, "sizes_of_the_largest_moments_within_atomic_spheres_μB": {"Ni": 0.83}}, "ground_state": {"method": "r²SCAN", "program": "dft", "energy_above_hull_meV_per_atom": 21, "band_gap_eV": 0.0, "magnetic_order": "antiferromagnetic"}, "notes_on_the_results": {"notes": ["The valence and conduction bands overlap, by at least 0.56 eV.", "HSE06's run for the gap ends with other moments than the ground state's: the moment on one Ni goes from 0.00 to 0.43 μB.", "The remaining notes are on the crystal's structure and ground state.", "The crystal lies 21 meV per atom above another structure of this formula, one built by analogy with a form of CuCo₂S₄, in space group Fd-3m.", "DFT often gives a metal weak moments that the real one lacks, so this one's may not be real."]}, "run_times": {"this_property": ["HSE06 single point with band energies, 2 runs (28 atoms, 45 k-points, bands at 12 k-points, spin-polarised): 2.5 to 3.0 min each on 32 vCPUs (AMD EPYC).", "PBEsol+U single point, 6 runs (28 atoms, 16 k-points, spin-polarised): 13 to 53 s each on 4 vCPUs, summing to 3.1 min.", "PBEsol+U search for the lowest filling of the orbitals (28 atoms, 16 k-points, spin-polarised, light settings): 53 s on 4 vCPUs (Intel Xeon 6975P-C).", "Together these used 3.2 vCPU-hours."]}}